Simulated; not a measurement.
{"formula": "Co2ZrGa", "space_group": "Fm-3m", "property": "magnetic moments under pressure", "method": {"name": "r²SCAN, from cells of slightly less and more volume with the shape and atoms relaxed, at 0 K", "program": "dft", "known_error": "In our tests of r²SCAN on three strongly magnetic metals, the net moment's fall with pressure was within 12% of the measured one in two of them, but three times too small in YFe₂, and in 29 crystals whose d ln m/d ln V was 1 or more, another meta-GGA found no magnetic order in half, and typically differed by a factor of two in the rest."}, "notes": ["The remaining notes are on the crystal's structure and ground state.", "r²SCAN can give a metal moments that are too large, or that the real one lacks, and can choose the wrong order."], "caution": "The crystal's structure or ground state is in some doubt; see the notes after the results.", "values": {"log_moment_slope_with_log_volume": 1.67, "hydrostatic_bulk_modulus_GPa": 152}, "structure": {"cell": {"a": 6.067}, "sites": [["Co", "8c", 0.25, 0.25, 0.25], ["Zr", "4a", 0, 0, 0], ["Ga", "4b", 0.5, 0.5, 0.5]], "relaxed_in": "r²SCAN", "starting_structure": "a calculated one from the Materials Project"}, "ground_state": {"method": "r²SCAN", "program": "dft", "energy_above_hull_meV_per_atom": 0, "magnetic_order": "antiferromagnetic"}, "notes_on_the_results": {"notes": ["With 2% less and more volume (steps of 0.02 in ln V), and the shape and atoms relaxed, in the same magnetic order, the pressure changes by +3.18 and −2.90 GPa, which is a bulk modulus of 152 GPa.", "The integral of the spin density's size, which is 0.74 μB per atom, changes by −3.37% when squeezed and by +3.33% when stretched, so d ln m/d ln V is 1.67.", "The remaining notes are on the crystal's structure and ground state.", "In its magnetic order, a distortion strains the crystal by up to 2.3%, which is averaged out in the structure that is given."]}, "run_times": {"this_property": ["r²SCAN relaxation in a fixed cell, 5 runs (8 atoms, 768 k-points, spin-polarised, 1 step): 12 to 18 s each on 16 vCPUs (AMD EPYC), summing to 72 s."]}}